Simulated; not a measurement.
{"formula": "Cs2PdSe8", "space_group": "I4_1/acd", "property": "the gap, split-off energies, and Rashba and valley splittings of an insulator", "method": {"name": "a study of the band edges with spin–orbit coupling, starting from the crystal as relaxed in r²SCAN+rVV10", "program": "dft", "settings": {"functional": "r2SCAN"}, "run_in": "r²SCAN with spin–orbit coupling", "as_run": ["The DFT code calculated the crystal again in r²SCAN with spin–orbit coupling, self-consistently and with no atom moved."], "in_general": "The DFT code finds the band edges self-consistently with spin–orbit coupling, on the ground state's structure. A Rashba or other linear coefficient is half the slope at which the spins' branches part, from where time reversal joins them. In r²SCAN, split-off energies lie typically 5% under the measurements in Carrier and Wei (arXiv:cond-mat/0403409). One giant Rashba splitting matches Sakano's photoemission (arXiv:1205.3005). The gaps are too narrow. The DFT code gives the levels and spins. Our own scripts take their differences and slopes, and take the crystal field out of a split-off energy by Hopfield's model."}, "notes": ["The DFT code calculated the crystal again in r²SCAN with spin–orbit coupling, self-consistently and with no atom moved.", "The crystal has an inversion, which with time reversal keeps every level twofold, so no band's spins are split."], "values": {"band_gap_with_spin–orbit_coupling_in_r²SCAN_in_eV": 1.39, "split-off_energy_of_the_valence_edge_in_r²SCAN_in_eV": null, "spin_splitting_at_the_valence_edge_in_r²SCAN_in_meV": 0, "linear_coefficient_of_the_valence_edge's_spin_splitting_in_r²SCAN_in_eV_Å": 0, "share_of_Rashba's_pattern_in_the_valence_edge's_spins_in_r²SCAN_in_%": 0, "share_of_the_valence_edge's_spins_on_one_axis_in_r²SCAN_in_%": null, "overall_share_of_the_valence_edge's_spins_on_one_axis_in_r²SCAN_in_%": null, "split-off_energy_of_the_conduction_edge_in_r²SCAN_in_eV": null, "spin_splitting_at_the_conduction_edge_in_r²SCAN_in_meV": 0, "linear_coefficient_of_the_conduction_edge's_spin_splitting_in_r²SCAN_in_eV_Å": 0, "share_of_Rashba's_pattern_in_the_conduction_edge's_spins_in_r²SCAN_in_%": 0, "share_of_the_conduction_edge's_spins_on_one_axis_in_r²SCAN_in_%": null, "overall_share_of_the_conduction_edge's_spins_on_one_axis_in_r²SCAN_in_%": null, "valley_splitting_of_the_valence_edge_in_r²SCAN_in_meV": 0}, "structure": {"origin_choice": 2, "cell": {"a": 15.015, "c": 12.819}, "sites": [["Cs", "16f", 0.1164, 0.3664, 0.125], ["Pd", "8a", 0, 0.25, 0.375], ["Se", "32g", 0.0295, 0.0902, 0.8856], ["Se", "32g", 0.0953, 0.0031, 0.343]], "relaxed_in": "r²SCAN+rVV10", "starting_structure": "a calculated one from the Materials Project"}, "notes_on_the_results": {"notes": ["Band gap with the coupling: 1.39 eV, direct, at a point near k = (1, 0, 0.08), against 1.39 eV without it. Here k is in the reciprocal axes of the conventional cell.", "Without the coupling, neither edge is a threefold level that lies clear of the other bands, so no split-off energy is given."]}, "run_times": {"this_calculation": ["r²SCAN single point (44 atoms, 2×2×2 k-mesh): 28 s on 4 vCPUs (AMD EPYC).", "r²SCAN single point (44 atoms, 3×3×3 k-mesh): 36 s on 16 vCPUs (Intel Xeon).", "r²SCAN single point with band energies, 3 runs (44 atoms, 2×2×2 k-mesh): from 25 s (bands at 11 k-points) to 1.8 min (bands at 20 k-points) on 16 vCPUs, summing to 3.0 min.", "r²SCAN+SOC single point with band energies (44 atoms, 2×2×2 k-mesh, with a search for the band edges over many further k-points): 4.3 min on 16 vCPUs (Intel Xeon).", "Together these used 2.1 vCPU-hours."]}}